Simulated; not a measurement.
{"formula": "Sr8Ag2Al", "space_group": "Cm", "property": "orbital make-up of the electronic states", "method": {"name": "r²SCAN, with Löwdin's projections of the states", "program": "our DFT code", "known_error": "In our tests on 61 crystals, our DFT code and VASP agreed within 0.05 eV on a centre and 1 point on a share nine times in ten, but another choice of orbitals often changes a share by 10 to 60% of itself, and typically moves a centre by 0.1 eV, or by 0.3 for an early metal's d and 0.7 for a metal's p."}, "notes": ["Our DFT code projects the states on free atoms' orbitals, made orthogonal by Löwdin's method, and our own script averages over energy, so counts and shares are approximate.", "A shell's centre is the mean energy of the middle 80% of its filled states, over all its element's atoms, and its marks are the means around their 10% and 90% points. Its count includes its share of the bonds, so a formally empty shell has one too.", "Energies are from the Fermi level, and states are counted down to −12 eV, or −17 for Al 3p. A shell may have gaps between its marks, so its centre is a mean and needn't be a level. Weight in a distant band can pull a mark far out, and the centre too.", "Densities of states are of both spins, and are converged to about 5%, except beside narrow peaks and in dips. Those at the Fermi level are averaged over about 0.1 eV, so beside a steep edge they take in its tail.", "The rest of the states lies in shells that aren't named, such as most elements' outer s, or in no orbital, as between the atoms. Most metals' empty p shells aren't projected on, so their neighbours' counts and shares take in part of that weight.", "The empty d shell of Sr is projected on for the shares, and not for the counts.", "The d shell of Sr is wide enough to take in part of the neighbours' states, so its weight at the Fermi level can be too high."], "structure": {"cell": {"a": 10.035, "b": 14.753, "c": 6.453, "beta": 105.71}, "sites": [["Sr", "2a", 0, 0, 0], ["Sr", "2a", 0.2708, 0, 0.6275], ["Sr", "4b", 0.1319, 0.2703, 0.8104], ["Sr", "4b", 0.3332, 0.3706, 0.3931], ["Sr", "4b", 0.4365, 0.1295, 0.2118], ["Ag", "4b", 0.1372, 0.1861, 0.3143], ["Al", "2a", 0.6354, 0, 0.9247]], "relaxed_in": "r²SCAN", "starting_structure": "a calculated one from the Alexandria database"}, "values": {"filled_shells": {"Ag 4d": {"electrons_per_atom": 9.9, "centre_eV": -4.95, "lower_mark_eV": -5.0, "upper_mark_eV": -4.9}, "Al 3p": {"electrons_per_atom": 3.5, "centre_eV": -0.93, "lower_mark_eV": -1.9, "upper_mark_eV": -0.2}}, "states_at_the_fermi_level_per_eV_per_atom": 0.71, "mean_states_per_eV_per_atom_in_ranges_from_the_fermi_level": {"−1.5 to 0 eV": 0.64, "−0.3 to 0 eV": 0.81, "0 to 0.3 eV": 0.82, "0 to 1.5 eV": 1.18}, "shares_at_the_fermi_level_percent": {"Sr 4d": 66, "Al 3p": 12, "Ag 4d": 1, "the rest": 22}, "states_at_the_fermi_level_per_eV_per_atom_of_its_element": {"Sr 4d": 0.64, "Ag 4d": 0.021, "Al 3p": 0.91}}, "ground_state": {"method": "r²SCAN", "program": "our DFT code", "energy_above_hull_meV_per_atom": 95, "magnetic_order": "none"}, "notes_on_the_results": {"notes": ["Within 1.5 eV of the Fermi level the density of states, per eV and atom and averaged over about 0.1 eV, is highest (1.46) at +0.95 eV. Within 1.5 eV of the Fermi level it is lowest (0.38) at −1.30 eV."]}, "run_times": {"this_property": ["Our DFT code, r²SCAN single point with density of states, 2 runs (11 atoms, 150 k-points, 704-point k-mesh for the density of states): 84 s to 1.8 min each on 16 vCPUs (AMD EPYC).", "Of these, the runs added for the analysis of the shells (methods run: r²SCAN) used 29 vCPU-minutes.", "Of these, the runs added for the analysis of the Fermi level (methods run: r²SCAN) used 22 vCPU-minutes.", "A calculation may also rest on runs that weren't added for it."]}}